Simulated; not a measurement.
{"formula": "Ca2ZnAs2", "space_group": "Cmc2_1", "property": "electronic permittivity and Born charges", "method": {"name": "HSE06 perturbation theory, with the ions held, on the structure from r²SCAN", "program": "our DFT code", "known_error": "In our tests of HSE06 on 19 crystals without moments, the electronic permittivity was typically 2% from the measured one, and at worst 35% too low."}, "notes": ["The indices and the reflectance, at normal incidence, hold well below the gap and above the vibrations, and the polarisability is by Clausius and Mossotti's relation. A single permittivity is a mean over directions, and the single index and the reflectance follow from the mean electronic permittivity. The principal indices are listed lowest first, and the birefringence is their spread.", "Tensors have x along a and y in the plane of a and b, and a Born tensor is that of the atom at its site's listed position, with a row for each direction of the field. An element's sites are numbered in the structure's order.", "The structure's stability wasn't tested in HSE06.", "The remaining notes are on the crystal's structure and ground state.", "The gap in r²SCAN is typically 20 to 30% too narrow, by our tests."], "caution": "Some of these results are doubtful; see the notes after them.", "structure": {"cell": {"a": 4.188, "b": 15.888, "c": 7.13}, "sites": [["Ca", "4a", 0, 0.0303, 0], ["Ca", "4a", 0, 0.2037, 0.3334], ["Zn", "4a", 0, 0.4063, 0.1542], ["As", "4a", 0, 0.1706, 0.7426], ["As", "4a", 0, 0.4361, 0.7914]], "relaxed_in": "r²SCAN", "starting_structure": "a calculated one, made by putting other elements into a structure from the Materials Project or the Crystallography Open Database and relaxing it with the learned potential PET-OMat"}, "values": {"electronic_permittivity": 8.77, "refractive_index": 2.96, "principal_refractive_indices": [2.946, 2.955, 2.983], "birefringence": 0.037, "reflectance_below_the_gap": 0.245, "electronic_polarisability_Å3_per_formula_unit": 20.4, "electronic_permittivity_tensor": [[8.9, 0, 0], [0, 8.68, 0], [0, 0, 8.73]], "born_charges_e": [{"site": "Ca1", "mean": 1.98, "tensor": [[2.23, 0, 0], [0, 1.38, -0.18], [0, -0.13, 2.33]]}, {"site": "Ca2", "mean": 2.44, "tensor": [[2.28, 0, 0], [0, 3.17, -0.48], [0, -0.56, 1.86]]}, {"site": "Zn", "mean": 1.71, "tensor": [[1.96, 0, 0], [0, 1.46, -0.11], [0, 0.27, 1.71]]}, {"site": "As1", "mean": -3.06, "tensor": [[-3.4, 0, 0], [0, -3.16, -0.26], [0, -0.01, -2.64]]}, {"site": "As2", "mean": -3.06, "tensor": [[-3.07, 0, 0], [0, -2.85, 0.51], [0, 0.25, -3.27]]}]}, "ground_state": {"method": "r²SCAN", "program": "our DFT code", "energy_above_hull_meV_per_atom": 0, "magnetic_order": "none"}, "notes_on_the_results": {"notes": ["Those differ slightly, which adds to the error of any difference between the runs, and can by itself fail a check.", "The field's k-mesh was a little too coarse. So HSE06's response is corrected by two thirds of the change that r²SCAN shows from that mesh to a converged one, since HSE06's electronic permittivity changed by about that share in our tests. Uncorrected, the mean electronic permittivity is 8.51.", "Where the gap without exact exchange is narrow or closed, as it is here, HSE06's electronic permittivity can be far off.", "The remaining notes are on the crystal's structure and ground state.", "Only estimates put some other structures of this formula higher, so one may still be lower. They rest partly on a stored DFT result in ABINIT's r²SCAN, shifted by a fit to the scale of our DFT code's r²SCAN, and partly on a structure that a learned potential relaxed, and DFT didn't."]}, "run_times": {"this_property": ["Our DFT code, HSE06 single point (10 atoms, 40 k-points): 26 s on 16 vCPUs (AMD EPYC).", "Our DFT code, HSE06 DFPT permittivity and Born charges with their ground state (10 atoms, 40 k-points): 15 min on 32 vCPUs (AMD EPYC).", "Our DFT code, r²SCAN DFPT permittivity and Born charges with their ground state (10 atoms, 40 k-points): 77 s on 16 vCPUs (AMD EPYC).", "Our DFT code, r²SCAN DFPT permittivity and Born charges with their ground state (10 atoms, 135 k-points, 450-point k-mesh for the density and further k-points of its own for the field's response): 92 s on 16 vCPUs (AMD EPYC).", "Together these used 9.1 vCPU-hours."]}}